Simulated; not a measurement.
{"formula": "MgMoO4", "space_group": "C2/m", "property": "point defect", "of": {"defect": "interstitial Mo"}, "method": {"name": "r²SCAN supercell at one k-point, searched from several starting structures in PBEsol, corrected for its size, and set against HSE06's band edges", "program": "VASP 6.6.1, with our DFT code for the band edges and the permittivity, and pydefect 0.10.1 for the correction", "known_error": "This sort of defect wasn't checked systematically, but donors' levels deeper than 0.1 eV were 0.4 eV from measured ones on average, and anion vacancies' 0.6 eV; formation energies were 0.5 eV off for Schottky and Frenkel pairs, nearly all in halides, and a like calculation of neutral oxygen vacancies was 0.8 eV off."}, "notes": ["Charges from +6 to −2 were calculated, in a supercell of 96 atoms whose images lie 10.6 Å apart. There, at one mean-value k-point, away from Γ, VASP relaxed 26 defect structures with PBEsol, and then, with r²SCAN, the best at each charge that the defect held. A relaxation stops, often at its first step in the second functional, once it is predicted to gain under 4 meV more in the first or 8 meV in the second, and that gain is counted. One that runs out of steps may have up to 50 meV left. The size correction (after Kumagai and Oba) uses a static permittivity of 6.8 to 7.3 by axis.", "The remaining notes are on the crystal's structure and ground state.", "In a wide-gap oxide of Ti, V, Nb, Ta, Mo or W, the gap in r²SCAN is typically 0 to 15% below the measured edge of absorption, by our tests."], "caution": "Some of these results are doubtful; see the notes after them.", "structure": {"cell": {"a": 10.289, "b": 9.276, "c": 7.042, "beta": 107.12}, "sites": [["Mg", "4g", 0, 0.1793, 0], ["Mg", "4i", 0.201, 0, 0.3579], ["Mo", "4h", 0, 0.2496, 0.5], ["Mo", "4i", 0.2697, 0, 0.905], ["O", "4i", 0.1407, 0, 0.0392], ["O", "4i", 0.1995, 0, 0.6453], ["O", "8j", 0.0417, 0.1527, 0.3037], ["O", "8j", 0.1343, 0.3441, 0.0282], ["O", "8j", 0.1419, 0.3555, 0.6084]], "relaxed_in": "r²SCAN", "starting_structure": "a measured one from the Crystallography Open Database"}, "values": {"host_band_gap_eV": 5.2, "stable_charges": [5, 4, 3, 2, 1, 0, -1], "transition_levels": [{"charges": "+5/+4", "above_valence_band_eV": 0.72, "below_conduction_band_eV": 4.47}, {"charges": "+4/+3", "above_valence_band_eV": 1.48, "below_conduction_band_eV": 3.71}, {"charges": "+3/+2", "above_valence_band_eV": 2.16, "below_conduction_band_eV": 3.04}, {"charges": "+2/+1", "above_valence_band_eV": 3.18, "below_conduction_band_eV": 2.01}, {"charges": "+1/0", "above_valence_band_eV": 3.99, "below_conduction_band_eV": 1.21}, {"charges": "0/-1", "above_valence_band_eV": 4.93, "below_conduction_band_eV": 0.26}], "formation_energy_with_fermi_level_at_valence_band_top_eV": {"+6": -6.34, "+5": -6.45, "+4": -5.72, "+3": -4.24, "+2": -2.08, "+1": 1.1, "0": 5.09, "-1": 10.02, "-2": 15.37}, "formation_energy_with_fermi_level_in_mid_gap_eV": 3.11, "growth_for_these_energies": {"favours_the_defect": "most", "chemical_potentials_from_elements_at_0_K_eV": {"Mo": -1.72}, "in_equilibrium_with": ["solid Mg₂Mo₃O₈ from our own calculations"]}, "opposite_growth": {"chemical_potentials_from_elements_at_0_K_eV": {"Mo": -5.71}, "in_equilibrium_with": ["O₂ gas at 1000 K and 1 bar", "solid MgO from the Materials Project"], "adds_to_formation_energy_eV": 3.98}, "unpaired_electrons": {"+5": 1, "+4": 0, "+3": 1, "+2": 0, "+1": 1, "0": 2, "-1": 1}, "capture_of_a_carrier": {"charge_before": 3, "captures": "electron", "zero_phonon_line_eV": 3.04, "relaxation_energy_eV": 1.08, "mean_phonon_energy_meV": 42, "huang_rhys_factor": 25.7, "classical_barrier_to_nonradiative_capture_eV": 0.89, "emission_peak_if_radiative_eV": 1.96, "emission_width_at_300_K_eV": 0.61}}, "ground_state": {"method": "r²SCAN", "program": "our DFT code", "energy_above_hull_meV_per_atom": 0, "magnetic_order": "none"}, "notes_on_the_results": {"notes": ["Aligned by the mean electrostatic potential, HSE06's valence-band top lies 0.72 eV below r²SCAN's, and its conduction-band bottom 0.38 eV above r²SCAN's, whose gap is 4.10 eV with the supercell's settings. Unless it is said below, a deep level stays put while those edges move, so its depth changes by that edge's shift.", "At a charge of +4, it has 5 O at 1.73 to 2.00 Å. At a charge of +3, with one unpaired electron and 75% of the atoms' spin on one Mo, it has 5 O at 1.87 to 2.08 Å. At a charge of +5, with one unpaired electron and 83% of the atoms' spin on one Mo, it has 5 O at 1.75 to 1.96 Å, and one O atom has moved 0.9 Å towards it. At a charge of +2, it has 5 O at 1.91 to 2.10 Å. At a charge of +1, with one unpaired electron and 55% of the atoms' spin on one Mo, it has 5 O at 1.93 to 2.12 Å.", "At a charge of −2 it or the atoms near it can rearrange, but the best such structure that was found misses being stable by 0.15 eV where it comes nearest: it has 4 O at 2.02 to 2.34 Å and 1 Mo at 2.44 Å.", "From its element at 0 K, whatever else that would form, it costs 1.72 eV less.", "At a charge of +3 the defect can capture an electron from the conduction-band bottom, which frees 3.04 eV. The atoms then move, by 6.1 amu^½ Å in mass-weighted distance, and give 1.08 eV to phonons, so the emission peaks at 1.96 eV. Of that relaxation, 0.21 eV is the correction for the cell's size, mostly for the ions' polarisation beyond it. The motion and its forces are only those within the cell. By the forces that set off that motion, the phonons' mean energy is 42 meV, and so the Huang–Rhys factor is 26. That makes the band 0.50 eV wide at half its height in the cold, and 0.61 eV at 300 K. The two states' parabolas cross 0.89 eV up, which is the classical barrier to capture without light. Any error in HSE06's gap passes into these energies. Stiff modes rule the phonons' mean energy, so the Huang–Rhys factor is a lower bound. The electron is taken from its band's edge, though by this method it first traps itself in this crystal, by 0.89 eV, which would lower the zero-phonon line by as much. In our tests in GaN, this method's emission peaks were 0.15 to 0.9 eV too low.", "Where Mo has a partly filled d or f shell, its levels are less sure, since r²SCAN misplaces such a shell. At a charge of +5 the correction for the cell's size is 6.3 eV. It takes the charge as a point, and hasn't been tested here at so high a charge, so what rests on that state is less sure than usual.", "O₂ is taken as no richer than at 1000 K and 1 bar, and all else is at 0 K. With the Fermi level less than 1.43 eV above the valence-band top its energy is below zero, so it would form until it had pushed the Fermi level back.", "The size correction reaches 8.9 eV, so the energy at a charge of +6, +5, +4 and +3 is less sure. The level (0/−1) lies inside r²SCAN's own conduction band, and would leave the gap if it moved with that edge to HSE06's. By this method, the last hole at a charge of +5 is bound hardly more deeply, if at all, than one that traps itself in the perfect crystal, which gains 0.75 eV with its self-interaction avoided. So it may belong or pass to the host, and that charge may not be stable. By this method, the last electron at a charge of −1 is bound hardly more deeply, if at all, than one that traps itself in the perfect crystal, which gains 0.89 eV with its self-interaction avoided. So it may belong or pass to the host, and that charge may not be stable. Its structure at a charge of 0 and −1 isn't described here, and may differ by bonds that are broken or made. Each charge's spin was chosen in PBEsol, at a k-point that splits degenerate levels, so a higher one may be the true one. Only its likeliest places were calculated, so a lower one may have been missed. Only the nearest neighbours are listed, so longer bonds may be left out. In such a compound of Mo, HSE06's gap may be too wide as well as too narrow, and the levels' depths err with it. The edges' error also passes into the formation energies of charged states, and of those with a shallow or localised carrier."]}, "run_times": {"this_property": ["Our DFT code, r²SCAN single point (24 atoms, 36 k-points): 21 s on 4 vCPUs (Intel Xeon Platinum 8259CL).", "Our DFT code, HSE06 single point with band energies (24 atoms, 18 k-points, bands at 5 k-points): 87 s on 16 vCPUs (AMD EPYC).", "Our DFT code, r²SCAN single point with band energies (24 atoms, 75 k-points, bands at 4 k-points): 7 s on 16 vCPUs (AMD EPYC).", "Our DFT code, r²SCAN DFPT Γ-point phonons, permittivity and Born charges with their ground state (24 atoms, 36 k-points, further k-points of its own for the field's response): 3.5 min on 4 vCPUs (Intel Xeon Platinum 8375C).", "pydefect, finite-size charge corrections, 33 runs: 2 to 5 s each on 4 vCPUs, summing to 89 s.", "Its runs, timed or not, include those on the perfect crystal, and any on an element, but not those behind its hull of competing phases."]}}